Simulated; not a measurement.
{"subject": "Diffusion of Cu along the Σ7 (321)[-111] symmetric tilt boundary of Ta (bcc)", "series": ["Solutes and the host's own atoms diffusing along the Σ7 (321)[-111] symmetric tilt boundary of Ta (bcc), in which the moving element changes", "Diffusion of Cu along grain boundaries of Ta (bcc), in which the boundary changes", "Diffusion of Cu along the Σ7 (321)[-111] symmetric tilt boundary of metals, in which the host changes"], "method": "Plane-wave PAW r²SCAN, at a cutoff of 450 eV, with no spin–orbit coupling, zero-point energy, tunnelling or entropy. The periodic cell has 112 sites and one defect, 8.6 Å from its images. Its size is fixed, as are the atoms at its second boundary, 12.5 Å away. The perfect crystal's cell has 128 sites, and meshes that are about as dense. A learned potential proposed the defect's forms and the hops between them, some of several atoms at once, within about 4.5 Å of the boundary. An optimiser of ours then relaxed on r²SCAN's forces the forms that might be lowest, and the forms and saddles of the lowest routes, aiming at 0.03 eV/Å, on 5 k-points and with a Gaussian smearing of 0.25 eV. Those runs had no spin. It passed by those of the host's hops that the potential, corrected by the case's DFT results, put about 0.3 eV or more under their route's top. For some lesser hop it found only a path that stays under the route's top, and no saddle. Hops in which atoms pass from site to site in a ring round the cell were left out. Each relaxed hop was traced from end to end, in steps that move no atom by more than about 1 Å, so a short one may have no points but its ends and its top. No frequencies were calculated. Each energy is a single point on 29 k-points, with a search for lower electronic states, extrapolated from a smearing of 0.15 eV. There the program solves a few k-points and interpolates to the rest, and the search's trials take a coarser mesh. The other methods are such single points on r²SCAN's deciding structures, on 29 k-points, scaled to their own volume of Ta: PBEsol (360 eV, lengths × 0.9924) and RPBE (360 eV, lengths × 1.0104). Lengths, charges and moments are r²SCAN's. A route is a chain of hops that carries Cu on without end, at least partly along the named direction, and its migration barrier is its highest point over that defect's lowest form. A guest and its vacancy or extra atom travel together, within about half the cell's width, so routes on which they part are left out. Each activation energy counts from the lowest state in its own cell, so where the boundary binds the mover it can have a higher one than the crystal and still carry more. An activation energy adds the cost of forming that defect from the lowest state of Cu in the same cell, with the host's atoms taken from or given to the perfect crystal.", "known_errors": "In random cases without a gap, a second search, twice as hard and on another potential, changed the easiest direction's value by 0.03 eV on average (2% of the mean value), and by over 0.1 eV in 4 of 32, and the other direction's by 0.02 eV on average (1% of the mean value), and by over 0.1 eV in 3 of 32. In tests, mostly of metals' grain boundaries, a new search in a cell of about twice the area changed the easiest direction's value by 0.15 eV on average (8% of the mean value), and by over 0.1 eV in 7 of 12, and the other direction's by 0.13 eV on average (6% of the mean value), and by over 0.1 eV in 3 of 11. One ordered boundary or interface at 0 K isn't a real one, which is more disordered and has many routes.", "lab_check": "This sort missed its lab check, of activation energies in metals. Differences between guests in one metal were off by 0.41 eV, or 148% of their measured size. Differences between metals' self-diffusion were off by 0.50 eV, or 54% of their measured size. Most guests' measurements are of the triple product, which includes segregation, and were compared with the route's top over the guest in the perfect crystal. The median of three of our higher-energy boundaries stood for a polycrystal. Each was taken in its easiest direction, though a real polycrystal needs the harder ones too.", "clean_boundary": {"method": "r²SCAN", "crystal": "bcc", "sigma": 7, "disorientation_deg": 38.21, "energy_J_m2": 1.229, "excess_volume_A": 0.09, "work_of_separation_J_m2": 4.46, "roomiest_hole_radius_A": 2.05, "roomiest_hole_radius_in_the_bulk_A": 1.85, "repeat_in_coincidence_cells": 1, "found_by": "A search of 2,193 trials on interatomic potentials, ranked by the learned PET-MAD, varied the grains' slide, the boundary's number of atoms and its repeat, at the crystal's composition. r²SCAN relaxed the lowest candidates, and this is the lowest of those that ended soundly, or the simplest that ties with it."}, "doubts": ["Some of these results are doubtful; see the notes after them."], "in_the_perfect_crystal": [{"defect": "Cu on a site", "searched": {"PET-MAD": {"starts": 5, "forms": 1}, "r²SCAN": {"forms": 1}}, "forms": [{"form": "A", "Cu": {"neighbours_A": {"Ta": [2.84, 2.84, 2.84, 2.84, 2.84, 2.84, 2.84, 2.84, 3.32, 3.32, 3.32, 3.32, 3.32, 3.32]}, "next_atom_beyond_those_A": 4.66, "Voronoi_volume_A3": 17.8, "from_the_nearest_Ta_site_A": 0.0, "Bader_charge_e": -0.8}, "over_the_lowest_form_eV": {"r²SCAN": 0.0}}], "lowest_form_over_the_lowest_state_of_Cu_here_eV": {"r²SCAN": 0.0, "PBEsol": 0.0, "RPBE": 0.0}}, {"defect": "Cu in place of Ta, with one Ta vacancy", "searched": {"PET-MAD": {"starts": 25, "forms": 5, "paths": 8}, "r²SCAN": {"forms": 2, "paths": 1}}, "forms": [{"form": "A", "Cu": {"neighbours_A": {"Ta": [2.81, 2.81, 2.81, 2.81, 2.83, 2.83, 2.83, 2.83, 3.23, 3.28, 3.28, 3.28, 3.28]}, "next_atom_beyond_those_A": 4.6, "Voronoi_volume_A3": 17.5, "from_the_nearest_Ta_site_A": 0.08, "Bader_charge_e": -0.92}, "emptiest_Ta_site_before_it_was_emptied": {"neighbours_A": {"Ta": [2.86, 2.86, 2.86, 2.86, 2.86, 2.86, 2.86, 2.86, 3.3, 3.3, 3.3, 3.3, 3.3, 3.3]}, "next_atom_beyond_those_A": 4.67, "Voronoi_volume_A3": 18.0}, "nearest_atom_to_that_site_now_A": 2.68, "Cu_to_that_A": 3.38, "over_the_lowest_form_eV": {"r²SCAN": 0.0}}, {"form": "B", "Cu": {"neighbours_A": {"Ta": [2.8, 2.8, 2.81, 2.82, 2.86, 2.86, 2.86, 3.22, 3.23, 3.23, 3.3, 3.3, 3.3]}, "next_atom_beyond_those_A": 4.59, "Voronoi_volume_A3": 18.9, "from_the_nearest_Ta_site_A": 0.03, "Bader_charge_e": -0.75}, "emptiest_Ta_site_before_it_was_emptied": {"neighbours_A": {"Ta": [2.86, 2.86, 2.86, 2.86, 2.86, 2.86, 2.86, 2.86, 3.3, 3.3, 3.3, 3.3, 3.3, 3.3]}, "next_atom_beyond_those_A": 4.67, "Voronoi_volume_A3": 18.0}, "nearest_atom_to_that_site_now_A": 2.66, "Cu_to_that_A": 2.89, "over_the_lowest_form_eV": {"r²SCAN": 0.4}}], "lowest_form_over_the_lowest_state_of_Cu_here_eV": {"r²SCAN": 2.7, "PBEsol": 2.75, "RPBE": 2.52}, "main_hops": [{"hop": 1, "between_forms": ["B", "B"], "atoms_that_move_A": [["Cu", 2.93]], "Cu_at_the_top": {"neighbours_A": {"Ta": [2.73, 2.73, 2.73, 2.74, 2.74, 2.74]}, "next_atom_beyond_those_A": 3.41, "Voronoi_volume_A3": 20.2, "Bader_charge_e": -0.61}, "top_over_its_two_ends_eV": {"r²SCAN": [0.78, 0.78]}, "top_over_the_lowest_form_eV": {"r²SCAN": 1.18}}], "lowest_route_in_any_direction": {"hops_in_a_repeat": 5, "repeat_A": 2.86, "highest_hop": 1, "migration_barrier_eV": {"r²SCAN": 1.18, "PBEsol": 1.07, "RPBE": 0.98}}}, {"defect": "Cu as an interstitial, or on a site beside an interstitial Ta atom", "searched": {"PET-MAD": {"starts": 77, "forms": 7, "paths": 227}, "r²SCAN": {"forms": 2, "paths": 4, "further_tops_looked_at": 16}}, "forms": [{"form": "A", "Cu": {"neighbours_A": {"Ta": [2.24, 2.35, 2.36, 2.62, 2.62]}, "next_atom_beyond_those_A": 3.12, "Voronoi_volume_A3": 15.0, "from_the_nearest_Ta_site_A": 1.36, "Bader_charge_e": -1.16}, "host_atoms_well_off_their_sites": 1, "over_the_lowest_form_eV": {"r²SCAN": 0.0}}, {"form": "B", "Cu": {"neighbours_A": {"Ta": [2.26, 2.27, 2.5, 2.51, 2.78, 2.79]}, "next_atom_beyond_those_A": 3.15, "Voronoi_volume_A3": 14.8, "from_the_nearest_Ta_site_A": 1.51, "Bader_charge_e": -1.17}, "over_the_lowest_form_eV": {"r²SCAN": 0.04}}], "lowest_form_over_the_lowest_state_of_Cu_here_eV": {"r²SCAN": 2.81, "PBEsol": 3.08, "RPBE": 2.91}, "main_hops": [{"hop": 1, "between_forms": ["A", "A"], "atoms_that_move_A": [["Cu", 2.37], ["Ta", 0.99], ["Ta", 0.92]], "Cu_at_the_top": {"neighbours_A": {"Ta": [2.26, 2.27, 2.5, 2.51, 2.77, 2.8]}, "next_atom_beyond_those_A": 3.14, "Voronoi_volume_A3": 14.8, "Bader_charge_e": -1.17}, "top_over_its_two_ends_eV": {"r²SCAN": [0.04, 0.04]}, "top_over_the_lowest_form_eV": {"r²SCAN": 0.04}}], "lowest_route_in_any_direction": {"hops_in_a_repeat": 2, "repeat_A": 3.3, "highest_hop": 1, "migration_barrier_eV": {"r²SCAN": 0.04, "PBEsol": 0.05, "RPBE": 0.05}}}], "at_the_boundary": [{"defect": "Cu on a site", "searched": {"PET-MAD": {"starts": 26, "forms": 10}, "r²SCAN": {"forms": 1}}, "forms": [{"form": "A", "Cu": {"height_A": 0.32, "neighbours_A": {"Ta": [2.56, 2.62, 2.69, 2.74, 2.77, 2.81, 2.82, 2.9, 3.0, 3.12, 3.23, 3.33]}, "next_atom_beyond_those_A": 4.14, "Voronoi_volume_A3": 16.1, "from_the_nearest_Ta_site_A": 0.18, "Bader_charge_e": -0.95}, "over_the_lowest_form_eV": {"r²SCAN": 0.0}}], "lowest_form_over_the_lowest_state_of_Cu_here_eV": {"r²SCAN": 0.0, "PBEsol": 0.0, "RPBE": 0.0}}, {"defect": "Cu in place of Ta, with one Ta vacancy", "searched": {"PET-MAD": {"starts": 292, "forms": 207, "paths": 826}, "r²SCAN": {"forms": 36, "paths": 24, "further_tops_looked_at": 83}}, "forms": [{"form": "A", "Cu": {"height_A": 0.33, "neighbours_A": {"Ta": [2.49, 2.54, 2.65, 2.72, 2.74, 2.81, 2.82, 2.92, 2.92]}, "next_atom_beyond_those_A": 3.27, "Voronoi_volume_A3": 15.8, "from_the_nearest_Ta_site_A": 0.33, "Bader_charge_e": -1.06}, "emptiest_Ta_site_before_it_was_emptied": {"height_A": 0.26, "neighbours_A": {"Ta": [2.64, 2.74, 2.75, 2.79, 2.86, 2.86, 2.87, 2.92, 3.09, 3.13, 3.16, 3.42]}, "next_atom_beyond_those_A": 3.87, "Voronoi_volume_A3": 17.3}, "nearest_atom_to_that_site_now_A": 2.14, "Cu_to_that_A": 2.98, "over_the_lowest_form_eV": {"r²SCAN": 0.0}}, {"form": "B", "Cu": {"height_A": 0.35, "neighbours_A": {"Ta": [2.51, 2.55, 2.63, 2.68, 2.74, 2.78, 2.89, 2.92, 3.06]}, "next_atom_beyond_those_A": 3.22, "Voronoi_volume_A3": 16.3, "from_the_nearest_Ta_site_A": 0.26, "Bader_charge_e": -1.05}, "emptiest_Ta_site_before_it_was_emptied": {"height_A": 0.26, "neighbours_A": {"Ta": [2.64, 2.74, 2.75, 2.79, 2.86, 2.86, 2.87, 2.92, 3.09, 3.13, 3.16, 3.42]}, "next_atom_beyond_those_A": 3.87, "Voronoi_volume_A3": 17.3}, "nearest_atom_to_that_site_now_A": 2.28, "Cu_to_that_A": 2.92, "over_the_lowest_form_eV": {"r²SCAN": 0.01}}, {"form": "C", "Cu": {"height_A": 0.29, "neighbours_A": {"Ta": [2.57, 2.62, 2.68, 2.72, 2.73, 2.8, 2.87, 3.05, 3.06, 3.1, 3.16]}, "next_atom_beyond_those_A": 3.96, "Voronoi_volume_A3": 16.7, "from_the_nearest_Ta_site_A": 0.03, "Bader_charge_e": -0.95}, "emptiest_Ta_site_before_it_was_emptied": {"height_A": 1.07, "neighbours_A": {"Ta": [2.79, 2.81, 2.82, 2.83, 2.83, 2.83, 2.86, 2.86]}, "next_atom_beyond_those_A": 3.2, "Voronoi_volume_A3": 18.0}, "nearest_atom_to_that_site_now_A": 2.28, "Cu_to_that_A": 2.8, "over_the_lowest_form_eV": {"r²SCAN": 0.97}}, {"form": "D", "Cu": {"height_A": 1.75, "neighbours_A": {"Ta": [2.65, 2.75, 2.77, 2.84, 2.87, 2.87, 2.94, 3.0, 3.02, 3.12, 3.16, 3.22]}, "next_atom_beyond_those_A": 3.72, "Voronoi_volume_A3": 17.4, "from_the_nearest_Ta_site_A": 0.21, "Bader_charge_e": -0.79}, "emptiest_Ta_site_before_it_was_emptied": {"height_A": 2.7, "neighbours_A": {"Ta": [2.64, 2.74, 2.83, 2.86, 2.86, 2.89, 2.93, 3.16, 3.16, 3.17, 3.26, 3.27]}, "next_atom_beyond_those_A": 3.57, "Voronoi_volume_A3": 18.0}, "nearest_atom_to_that_site_now_A": 1.82, "Cu_to_that_A": 4.38, "over_the_lowest_form_eV": {"r²SCAN": 1.29}}, {"form": "E", "Cu": {"height_A": 3.41, "neighbours_A": {"Ta": [2.81, 2.81, 2.83, 2.83, 2.86, 2.9, 2.9, 3.05, 3.31, 3.34, 3.36, 3.36, 3.46]}, "next_atom_beyond_those_A": 4.35, "Voronoi_volume_A3": 19.4, "from_the_nearest_Ta_site_A": 0.21, "Bader_charge_e": -0.69}, "emptiest_Ta_site_before_it_was_emptied": {"height_A": 1.72, "neighbours_A": {"Ta": [2.73, 2.83, 2.86, 2.86, 2.92, 2.93, 2.93, 2.95, 3.09, 3.19, 3.22, 3.29]}, "next_atom_beyond_those_A": 3.57, "Voronoi_volume_A3": 18.2}, "nearest_atom_to_that_site_now_A": 2.02, "Cu_to_that_A": 2.73, "host_atoms_well_off_their_sites": 1, "over_the_lowest_form_eV": {"r²SCAN": 2.32}}], "main_hops": [{"hop": 1, "between_forms": ["A", "B"], "atoms_that_move_A": [["Cu", 3.01]], "Cu_at_the_top": {"height_A": 0.3, "neighbours_A": {"Ta": [2.43, 2.45, 2.61, 2.66, 2.69, 2.95, 3.01]}, "next_atom_beyond_those_A": 3.22, "Voronoi_volume_A3": 17.4, "Bader_charge_e": -0.96}, "top_over_its_two_ends_eV": {"r²SCAN": [1.17, 1.16]}, "top_over_the_lowest_form_eV": {"r²SCAN": 1.17}}, {"hop": 2, "between_forms": ["C", "A"], "atoms_that_move_A": [["Ta", 2.38], ["Ta", 2.16]], "Ta_at_the_top": {"height_A": 1.61, "neighbours_A": {"Cu": [2.63], "Ta": [2.67, 2.74, 2.75, 2.79, 2.83, 3.22, 3.23, 3.27, 3.32, 3.35]}, "next_atom_beyond_those_A": 3.95, "Voronoi_volume_A3": 19.7, "Bader_charge_e": 0.01}, "top_over_its_two_ends_eV": {"r²SCAN": [0.24, 1.21]}, "top_over_the_lowest_form_eV": {"r²SCAN": 1.21}}, {"hop": 3, "between_forms": ["one that isn't listed", "one that isn't listed"], "atoms_that_move_A": [["Ta", 1.99], ["Ta", 1.8], ["Ta", 0.94]], "Ta_at_the_top": {"height_A": 0.55, "neighbours_A": {"Ta": [2.66, 2.77, 2.86, 2.86, 2.88, 2.92, 3.02, 3.08]}, "next_atom_beyond_those_A": 3.41, "Voronoi_volume_A3": 20.3, "Bader_charge_e": 0.08}, "top_over_the_lowest_form_eV": {"r²SCAN": 2.34}}, {"hop": 4, "between_forms": ["E", "one that isn't listed"], "atoms_that_move_A": [["Ta", 2.27]], "Ta_at_the_top": {"height_A": 0.97, "neighbours_A": {"Ta": [2.61, 2.7, 2.8, 2.84, 2.9, 3.07, 3.25, 3.26, 3.28]}, "next_atom_beyond_those_A": 3.4, "Voronoi_volume_A3": 20.4, "Bader_charge_e": 0.13}, "top_over_the_lowest_form_eV": {"r²SCAN": 2.39}}, {"hop": 5, "between_forms": ["E", "D"], "atoms_that_move_A": [["Ta", 2.65], ["Cu", 2.55], ["Ta", 0.81]], "Cu_at_the_top": {"height_A": 3.51, "neighbours_A": {"Ta": [2.78, 2.79, 2.81, 2.81, 2.83, 2.86, 3.0, 3.01, 3.24, 3.3, 3.38, 3.47]}, "next_atom_beyond_those_A": 3.96, "Voronoi_volume_A3": 20.1, "Bader_charge_e": -0.69}, "top_over_its_two_ends_eV": {"r²SCAN": [0.11, 1.14]}, "top_over_the_lowest_form_eV": {"r²SCAN": 2.43}}], "lowest_route_along_[-111]": {"hops_in_a_repeat": 5, "repeat_A": {"[-111]": 2.86, "[1-45]": 0.0}, "highest_hop": 2, "migration_barrier_eV": {"r²SCAN": 1.21, "PBEsol": 1.3, "RPBE": 1.1}}, "lowest_route_along_[1-45]": {"hops_in_a_repeat": 19, "repeat_A": {"[-111]": 4.77, "[1-45]": 7.14}, "highest_hop": 5, "migration_barrier_eV": {"r²SCAN": 2.43, "PBEsol": 2.44, "RPBE": 2.17}}}, {"defect": "Cu as an interstitial, or on a site beside an interstitial Ta atom", "searched": {"PET-MAD": {"starts": 232, "forms": 62, "paths": 1080}, "r²SCAN": {"forms": 10, "paths": 9, "further_tops_looked_at": 25}}, "forms": [{"form": "A", "Cu": {"height_A": 1.01, "neighbours_A": {"Ta": [2.35, 2.41, 2.53, 2.66, 2.66, 2.81, 2.97]}, "next_atom_beyond_those_A": 3.09, "Voronoi_volume_A3": 15.5, "from_the_nearest_Ta_site_A": 1.6, "Bader_charge_e": -1.09}, "over_the_lowest_form_eV": {"r²SCAN": 0.0}}, {"form": "B", "Cu": {"height_A": 0.92, "neighbours_A": {"Ta": [2.38, 2.43, 2.53, 2.55, 2.57, 2.72, 2.93]}, "next_atom_beyond_those_A": 3.09, "Voronoi_volume_A3": 15.2, "from_the_nearest_Ta_site_A": 1.83, "Bader_charge_e": -1.13}, "over_the_lowest_form_eV": {"r²SCAN": 0.18}}, {"form": "C", "Cu": {"height_A": 1.68, "neighbours_A": {"Ta": [2.34, 2.46, 2.46, 2.69, 2.75, 2.89, 2.89, 3.0]}, "next_atom_beyond_those_A": 3.04, "Voronoi_volume_A3": 15.5, "from_the_nearest_Ta_site_A": 1.3, "Bader_charge_e": -1.08}, "host_atoms_well_off_their_sites": 1, "over_the_lowest_form_eV": {"r²SCAN": 0.22}}, {"form": "D", "Cu": {"height_A": 0.28, "neighbours_A": {"Ta": [2.61, 2.65, 2.65, 2.73, 2.75, 2.77, 2.78, 2.84, 2.99, 3.26]}, "next_atom_beyond_those_A": 3.3, "Voronoi_volume_A3": 16.1, "from_the_nearest_Ta_site_A": 0.29, "Bader_charge_e": -0.9}, "Ta_atom_farthest_off_a_site": {"height_A": 0.91, "neighbours_A": {"Ta": [2.46, 2.47, 2.79, 2.79, 2.8, 3.02, 3.04], "Cu": [2.61]}, "next_atom_beyond_those_A": 3.1, "Voronoi_volume_A3": 16.8, "from_the_nearest_Ta_site_A": 1.7}, "Cu_to_that_A": 2.61, "host_atoms_well_off_their_sites": 1, "over_the_lowest_form_eV": {"r²SCAN": 0.74}}], "main_hops": [{"hop": 1, "between_forms": ["B", "A"], "atoms_that_move_A": [["Cu", 1.42]], "Cu_at_the_top": {"height_A": 0.92, "neighbours_A": {"Ta": [2.36, 2.46, 2.48, 2.63, 2.66, 2.69, 2.75, 2.83]}, "next_atom_beyond_those_A": 3.52, "Voronoi_volume_A3": 15.0, "Bader_charge_e": -1.16}, "top_over_its_two_ends_eV": {"r²SCAN": [0.05, 0.23]}, "top_over_the_lowest_form_eV": {"r²SCAN": 0.23}}, {"hop": 2, "between_forms": ["A", "B"], "atoms_that_move_A": [["Cu", 1.45]], "Cu_at_the_top": {"height_A": 0.91, "neighbours_A": {"Ta": [2.36, 2.46, 2.48, 2.63, 2.66, 2.69, 2.76, 2.83]}, "next_atom_beyond_those_A": 3.52, "Voronoi_volume_A3": 15.0, "Bader_charge_e": -1.16}, "top_over_its_two_ends_eV": {"r²SCAN": [0.23, 0.05]}, "top_over_the_lowest_form_eV": {"r²SCAN": 0.23}}, {"hop": 3, "between_forms": ["one that isn't listed", "A"], "atoms_that_move_A": [["Ta", 2.71], ["Cu", 2.69], ["Ta", 2.59]], "Cu_at_the_top": {"height_A": 0.72, "neighbours_A": {"Ta": [2.5, 2.53, 2.6, 2.61, 2.65, 2.9, 2.95, 2.97, 3.01, 3.02]}, "next_atom_beyond_those_A": 3.44, "Voronoi_volume_A3": 15.9, "Bader_charge_e": -0.97}, "top_over_the_lowest_form_eV": {"r²SCAN": 2.49}}, {"hop": 4, "between_forms": ["C", "D"], "atoms_that_move_A": [["Cu", 4.96], ["Ta", 2.56], ["Ta", 1.14], ["Ta", 1.01]], "Cu_at_the_top": {"height_A": 0.26, "neighbours_A": {"Ta": [2.31, 2.34, 2.38, 2.42, 2.54, 2.68]}, "next_atom_beyond_those_A": 2.97, "Voronoi_volume_A3": 13.6, "Bader_charge_e": -1.23}, "top_over_its_two_ends_eV": {"r²SCAN": [2.33, 1.82]}, "top_over_the_lowest_form_eV": {"r²SCAN": 2.56}}], "lowest_route_along_[-111]": {"hops_in_a_repeat": 2, "repeat_A": {"[-111]": 2.86, "[1-45]": 0.0}, "highest_hop": 2, "migration_barrier_eV": {"r²SCAN": 0.23, "PBEsol": 0.21, "RPBE": 0.2}}, "lowest_route_along_[1-45]": {"hops_in_a_repeat": 7, "repeat_A": {"[-111]": 0.95, "[1-45]": 7.14}, "highest_hop": 4, "migration_barrier_eV": {"r²SCAN": 2.56, "PBEsol": 2.62, "RPBE": 2.49}}}], "result": {"in the perfect crystal": {"carried_in_r²SCAN_by": "Cu as an interstitial, or on a site beside an interstitial Ta atom", "activation_energy_eV": {"r²SCAN": 2.85, "PBEsol": 3.13, "RPBE": 2.95}}, "along [-111]": {"carried_in_r²SCAN_by": "Cu as an interstitial, or on a site beside an interstitial Ta atom", "activation_energy_eV": {"r²SCAN": 1.17, "PBEsol": 1.21, "RPBE": 1.11}}, "along [1-45]": {"carried_in_r²SCAN_by": "Cu as an interstitial, or on a site beside an interstitial Ta atom", "activation_energy_eV": {"r²SCAN": 3.5, "PBEsol": 3.55, "RPBE": 3.29}}, "segregation_energy_eV_negative_if_bound": {"r²SCAN": -0.95, "PBEsol": -0.94, "RPBE": -0.83}, "easiest_top_over_the_lowest_state_in_the_perfect_crystal_eV": {"r²SCAN": 0.21, "PBEsol": 0.27, "RPBE": 0.28}, "easiest_direction_less_the_perfect_crystal_eV": {"r²SCAN": -1.68, "PBEsol": -1.92, "RPBE": -1.85}, "agreement": "The methods agree on the sign. In r²SCAN, PBEsol and RPBE the activation energy is lower along the boundary. They span 0.24 eV, or 12% of the largest.", "with_the_segregation_energy_counted": {"about": "That difference plus the segregation energy is the change in the activation energy of the flux of Cu, while it's dilute and in equilibrium with the perfect crystal. A strongly bound one soon fills its sites, and then gains less.", "easiest_direction_less_the_perfect_crystal_eV": {"r²SCAN": -2.64, "PBEsol": -2.86, "RPBE": -2.68}, "agreement": "The methods agree on the sign. In r²SCAN, PBEsol and RPBE that flux has a lower activation energy along the boundary. They span 0.22 eV, or 8% of the largest."}, "log10_rates": {"about": "The common logarithm of (kT/h) exp(−E/kT), per second, with that activation energy as E. The prefactor is assumed, and entropies and correlation are left out, so it may be off by a few powers of ten.", "at_100_C": {"easiest direction": {"r²SCAN": -2.9, "PBEsol": -3.5, "RPBE": -2.1, "spread": 1.4}, "perfect crystal": {"r²SCAN": -25.6, "PBEsol": -29.4, "RPBE": -27.0, "spread": 3.8}}, "at_400_C": {"easiest direction": {"r²SCAN": 4.4, "PBEsol": 4.1, "RPBE": 4.8, "spread": 0.7}, "perfect crystal": {"r²SCAN": -8.2, "PBEsol": -10.3, "RPBE": -8.9, "spread": 2.1}}}}, "structures": {"of": "Cu as an interstitial, or on a site beside an interstitial Ta atom, at the boundary, relaxed in r²SCAN", "cell_A": [[6.6781, -7.1392, 0.0], [4.7701, 7.1392, 0.0], [0.0, 0.0, 24.9164]], "boundary_at_z_A": 12.46, "symbols": "Ta Ta Ta Ta Ta Ta Ta Ta Ta Ta Ta Ta Ta Ta Ta Ta Ta Ta Ta Ta Ta Ta Ta Ta Ta Ta Ta Ta Ta Ta Ta Ta Ta Ta Ta Ta Ta Ta Ta Ta Ta Ta Ta Ta Ta Ta Ta Ta Ta Ta Ta Ta Ta Ta Ta Ta Ta Ta Ta Ta Ta Ta Ta Ta Ta Ta Ta Ta Ta Ta Ta Ta Ta Ta Ta Ta Ta Ta Ta Ta Ta Ta Ta Ta Ta Ta Ta Ta Ta Ta Ta Ta Ta Ta Ta Ta Ta Ta Ta Ta Ta Ta Ta Ta Ta Ta Ta Ta Ta Ta Ta Ta Cu", "lowest_form_A": [[-0.51, 6.14, 0.26], [2.26, 1.54, 0.47], [1.09, 3.95, 1.72], [1.59, 3.8, 23.85], [2.35, 6.14, 0.26], [5.12, 1.54, 0.47], [3.96, 3.95, 1.72], [4.46, 3.8, 23.85], [5.21, 6.14, 0.26], [7.98, 1.54, 0.47], [6.82, 3.95, 1.72], [7.32, 3.8, 23.85], [8.07, 6.14, 0.26], [10.85, 1.54, 0.47], [9.68, 3.95, 1.72], [10.18, 3.8, 23.85], [0.38, 6.63, 2.67], [0.26, 1.98, 3.4], [2.22, 4.5, 4.32], [1.26, 7.11, 5.2], [1.24, 2.51, 6.05], [0.28, 5.03, 6.89], [0.26, 0.44, 7.78], [2.25, 3.02, 8.69], [1.22, 5.44, 9.4], [1.12, 0.94, 10.28], [0.35, 3.43, 11.37], [2.38, 1.07, 12.67], [-0.3, 5.64, 13.02], [0.85, 3.15, 14.23], [1.61, 0.51, 15.16], [1.66, 5.1, 16.12], [-0.26, 2.61, 16.89], [0.72, 0.05, 17.76], [0.72, 4.6, 18.64], [1.63, 2.09, 19.56], [1.7, 6.72, 20.33], [-0.28, 4.1, 21.24], [0.59, 1.64, 22.38], [0.8, 6.29, 22.79], [3.24, 6.63, 2.67], [3.12, 1.98, 3.4], [5.08, 4.5, 4.35], [4.13, 7.09, 5.2], [4.1, 2.52, 6.08], [3.18, 5.04, 6.98], [3.12, 0.44, 7.82], [5.08, 3.04, 8.74], [4.24, 5.53, 9.72], [4.0, 0.9, 10.31], [3.2, 3.48, 11.42], [5.28, 1.03, 12.7], [2.57, 5.55, 13.71], [3.74, 3.1, 14.24], [4.45, 0.48, 15.16], [4.57, 5.14, 15.96], [2.62, 2.57, 16.91], [3.57, 0.04, 17.74], [3.6, 4.59, 18.63], [4.49, 2.09, 19.55], [4.57, 6.71, 20.33], [2.59, 4.1, 21.24], [3.46, 1.64, 22.38], [3.66, 6.29, 22.79], [6.11, 6.62, 2.68], [5.98, 1.99, 3.4], [7.93, 4.51, 4.35], [6.98, 7.08, 5.23], [6.95, 2.53, 6.08], [6.05, 5.03, 7.04], [5.98, 0.45, 7.83], [7.92, 3.06, 8.75], [7.07, 5.54, 9.9], [6.92, 0.84, 10.34], [6.04, 3.38, 11.38], [8.12, 1.11, 12.8], [5.37, 5.63, 13.02], [6.58, 3.23, 14.19], [7.32, 0.5, 15.22], [7.43, 5.15, 15.92], [5.48, 2.61, 16.86], [6.42, 0.06, 17.76], [6.45, 4.61, 18.59], [7.34, 2.11, 19.55], [7.43, 6.7, 20.31], [5.45, 4.11, 21.23], [6.31, 1.65, 22.37], [6.53, 6.29, 22.79], [8.96, 6.62, 2.68], [8.84, 1.99, 3.4], [10.79, 4.5, 4.32], [9.84, 7.1, 5.23], [9.8, 2.53, 6.05], [8.88, 5.03, 7.01], [8.84, 0.47, 7.75], [10.81, 3.09, 8.68], [9.88, 5.53, 9.85], [9.77, 1.05, 10.19], [8.93, 3.4, 11.41], [10.96, 1.04, 12.69], [8.25, 5.65, 12.96], [9.46, 3.22, 14.2], [10.22, 0.57, 15.24], [10.27, 5.14, 15.94], [8.32, 2.64, 16.86], [9.3, 0.06, 17.78], [9.3, 4.6, 18.6], [10.2, 2.1, 19.56], [10.29, 6.71, 20.32], [8.31, 4.11, 21.24], [9.18, 1.65, 22.37], [9.39, 6.29, 22.79], [2.3, 6.14, 11.44]], "top_of_the_easiest_route_A": [[-0.51, 6.14, 0.26], [2.26, 1.54, 0.47], [1.09, 3.95, 1.72], [1.59, 3.8, 23.85], [2.35, 6.14, 0.26], [5.12, 1.54, 0.47], [3.96, 3.95, 1.72], [4.46, 3.8, 23.85], [5.21, 6.14, 0.26], [7.98, 1.54, 0.47], [6.82, 3.95, 1.72], [7.32, 3.8, 23.85], [8.07, 6.14, 0.26], [10.85, 1.54, 0.47], [9.68, 3.95, 1.72], [10.18, 3.8, 23.85], [0.39, 6.64, 2.67], [0.27, 1.99, 3.4], [2.23, 4.51, 4.33], [1.28, 7.1, 5.2], [1.25, 2.52, 6.06], [0.33, 5.03, 6.94], [0.27, 0.46, 7.8], [2.24, 2.99, 8.7], [1.46, 5.48, 9.49], [1.1, 0.92, 10.3], [0.34, 3.48, 11.43], [2.43, 1.02, 12.68], [-0.47, 5.5, 13.66], [0.85, 3.11, 14.23], [1.58, 0.47, 15.15], [1.67, 5.12, 15.95], [-0.26, 2.55, 16.91], [0.69, 0.02, 17.73], [0.72, 4.58, 18.62], [1.61, 2.07, 19.55], [1.69, 6.7, 20.32], [-0.28, 4.09, 21.24], [0.58, 1.64, 22.38], [0.8, 6.28, 22.79], [3.25, 6.63, 2.67], [3.13, 1.99, 3.4], [5.08, 4.51, 4.35], [4.14, 7.1, 5.22], [4.11, 2.54, 6.06], [3.21, 5.04, 7.01], [3.12, 0.45, 7.81], [5.09, 3.08, 8.72], [4.24, 5.54, 9.88], [4.02, 0.91, 10.28], [3.18, 3.38, 11.38], [5.28, 0.99, 12.68], [2.51, 5.6, 13.09], [3.7, 3.18, 14.18], [4.44, 0.49, 15.17], [4.54, 5.12, 15.92], [2.59, 2.59, 16.86], [3.54, 0.04, 17.74], [3.57, 4.59, 18.58], [4.46, 2.09, 19.55], [4.55, 6.69, 20.31], [2.58, 4.1, 21.23], [3.44, 1.65, 22.37], [3.66, 6.28, 22.79], [6.11, 6.63, 2.68], [5.99, 2.0, 3.4], [7.94, 4.51, 4.34], [7.0, 7.1, 5.22], [6.97, 2.55, 6.06], [6.06, 5.05, 7.02], [5.99, 0.45, 7.75], [7.98, 3.13, 8.7], [7.08, 5.56, 9.93], [6.88, 1.08, 10.14], [6.04, 3.39, 11.4], [8.12, 1.09, 12.73], [5.38, 5.62, 12.97], [6.53, 3.16, 14.2], [7.32, 0.54, 15.24], [7.38, 5.11, 15.94], [5.43, 2.61, 16.86], [6.42, 0.05, 17.78], [6.42, 4.59, 18.59], [7.33, 2.08, 19.56], [7.41, 6.7, 20.31], [5.44, 4.1, 21.23], [6.3, 1.65, 22.37], [6.52, 6.28, 22.78], [8.97, 6.63, 2.68], [8.85, 2.0, 3.4], [10.82, 4.51, 4.33], [9.86, 7.1, 5.21], [9.84, 2.54, 6.07], [8.92, 5.06, 6.99], [8.88, 0.49, 7.76], [10.84, 3.06, 8.73], [9.94, 5.52, 9.71], [9.7, 0.9, 10.31], [8.92, 3.39, 11.39], [10.98, 1.04, 12.7], [8.19, 5.6, 13.01], [9.38, 3.12, 14.27], [10.17, 0.47, 15.17], [10.22, 5.08, 16.14], [8.29, 2.59, 16.9], [9.28, 0.02, 17.76], [9.28, 4.58, 18.64], [10.2, 2.07, 19.56], [10.28, 6.71, 20.33], [8.3, 4.1, 21.24], [9.17, 1.64, 22.38], [9.38, 6.29, 22.79], [0.3, 6.17, 11.54]]}, "notes_on_the_results": {"doubts": ["For Cu in place of Ta, with one Ta vacancy, at the boundary: in this narrow cell it can travel through its periodic image, by a closed row of displaced atoms or by leaving a part of itself behind, which is no lone defect's route. Such forms, and the hops whose proposed paths do so, were set aside. ", "For Cu as an interstitial, or on a site beside an interstitial Ta atom, at the boundary: in this narrow cell it can travel through its periodic image, by a closed row of displaced atoms or by leaving a part of itself behind, which is no lone defect's route. Such forms, and the hops whose proposed paths do so, were set aside. ", "For Cu as an interstitial, or on a site beside an interstitial Ta atom, at the boundary: its highest hop along [1-45] moves 4 atoms at once, by 9.7 Å in all, in a cell only 8.6 Å wide, so its barrier may depend on that width."]}, "run_times": ["search for forms and paths on the learned potential PET-MAD, 61 runs (111 to 129 atoms): 1 to 1,258 s each on 8 vCPUs (AMD EPYC, AMD EPYC 9755, Intel Xeon).", "search for forms and paths on the learned potential PET-MAD, 5 runs (111 to 113 atoms): 36 to 3,574 s each on 16 vCPUs (AMD EPYC 9755, Intel Xeon Platinum 8488C).", "force constants on the learned potential PET-MAD, from which DFT's optimiser starts, 36 runs (111 to 113 atoms): 31 to 200 s each on 8 vCPUs (AMD EPYC 9755).", "r²SCAN relaxations of forms, paths and saddles in the DFT code, 57 runs (111 to 113 atoms): 14 to 302 s each on one H100.", "r²SCAN single point, with a search for lower electronic states, in the DFT code, 24 runs (111 to 128 atoms): 51 to 70 s each on one H100.", "PBEsol stresses of the perfect crystal, for its lattice, in the DFT code (1 atoms): 38 s on 16 vCPUs (Intel Xeon).", "PBEsol single point, with a search for lower electronic states, in the DFT code, 19 runs (111 to 129 atoms): 18 to 43 s each on one H100.", "RPBE stresses of the perfect crystal, for its lattice, in the DFT code (1 atoms): 9 s on 16 vCPUs (Intel Xeon).", "RPBE single point, with a search for lower electronic states, in the DFT code, 19 runs (111 to 129 atoms): 17 to 31 s each on one H100.", "r²SCAN relaxations of forms, paths and saddles in the DFT code, 18 runs (127 to 129 atoms): 396 to 10,937 s each on 8 vCPUs (AMD EPYC, AMD EPYC 9755, Intel Xeon, Intel Xeon 6975P-C).", "r²SCAN single point, with a search for lower electronic states, in the DFT code, 4 runs (128 to 129 atoms): 1,254 to 1,582 s each on 16 vCPUs (AMD EPYC 9755, Intel Xeon 6975P-C)."]}